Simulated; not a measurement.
{"formula": "Ca5Si2O8(SO4)", "space_group": "Pnma", "property": "infrared spectrum", "method": {"name": "r²SCAN, from the harmonic vibrations at Γ and the Born charges", "program": "dft", "known_error": "In our tests of r²SCAN on 200 measured infrared and Raman lines of 41 crystals, half of the frequencies were within 1.6% and nine in ten within 7%, soft ones worst, but no intensity was compared with a measurement."}, "notes": ["By symmetry, the optical modes are 32Ag + 28B1g + 32B2g + 28B3g, seen in Raman spectra alone; 31B1u + 27B2u + 31B3u, seen in infrared spectra alone; and 28Au, seen in neither.", "Only a few kinds of bond are examined in naming a mode's motion, so it may also stretch others.", "The lines are at their harmonic, transverse frequencies. Stability away from Γ wasn't calculated. Intensities are areas, averaged over directions and for a mole of the formula as it's written. A relative one has the largest as 100, and is null where symmetry forbids the line. Brackets give the direction of the field that is absorbed. Only the main shares of the kinetic energy are given.", "The remaining notes are on the crystal's structure and ground state.", "The gap in r²SCAN is typically 20 to 30% too narrow, by our tests."], "caution": "Some of these results are doubtful; see the notes after them.", "values": {"infrared_active_lines": 89, "strongest_line_cm-1": 912, "its_intensity_km_per_mol": 1499, "total_intensity_km_per_mol": 12289, "highest_polar_longitudinal_frequency_cm-1": 1188, "lines": [{"frequency_cm-1": 31, "symmetry": "B2g", "relative_intensity": null, "raman_active": true, "kinetic_energy": "O 73%, S 21%", "motion": "shifts SO₄ groups"}, {"frequency_cm-1": 43, "symmetry": "B1u (∥ c)", "relative_intensity": 0, "raman_active": false, "kinetic_energy": "O 73%, S 19%", "motion": "shifts SO₄ groups"}, {"frequency_cm-1": 69, "symmetry": "Ag", "relative_intensity": null, "raman_active": true, "kinetic_energy": "O 72%, S 23%", "motion": "shifts SO₄ groups"}, {"frequency_cm-1": 72, "symmetry": "B2u (∥ b)", "relative_intensity": 0, "raman_active": false, "kinetic_energy": "Ca 58%, O 30%"}, {"frequency_cm-1": 75, "symmetry": "B3u (∥ a)", "relative_intensity": 4, "raman_active": false, "kinetic_energy": "O 72%, S 16%"}, {"frequency_cm-1": 77, "symmetry": "B1g", "relative_intensity": null, "raman_active": true, "kinetic_energy": "O 48%, Ca 46%"}, {"frequency_cm-1": 79, "symmetry": "Au", "relative_intensity": null, "raman_active": false, "kinetic_energy": "Ca 45%, O 40%, Si 16%"}, {"frequency_cm-1": 91, "symmetry": "B2g", "relative_intensity": null, "raman_active": true, "kinetic_energy": "Ca 49%, O 35%"}, {"frequency_cm-1": 92, "symmetry": "B3g", "relative_intensity": null, "raman_active": true, "kinetic_energy": "O 72%, Ca 25%", "motion": "turns SO₄ groups"}, {"frequency_cm-1": 95, "symmetry": "B1u (∥ c)", "relative_intensity": 2, "raman_active": false, "kinetic_energy": "Ca 57%, O 32%"}, {"frequency_cm-1": 101, "symmetry": "Ag", "relative_intensity": null, "raman_active": true, "kinetic_energy": "Ca 52%, O 44%"}, {"frequency_cm-1": 102, "symmetry": "Au", "relative_intensity": null, "raman_active": false, "kinetic_energy": "O 77%, Ca 17%", "motion": "turns SO₄ groups"}, {"frequency_cm-1": 108, "symmetry": "Ag", "relative_intensity": null, "raman_active": true, "kinetic_energy": "Ca 49%, O 37%"}, {"frequency_cm-1": 109, "symmetry": "B1g", "relative_intensity": null, "raman_active": true, "kinetic_energy": "Ca 46%, O 40%"}, {"frequency_cm-1": 113, "symmetry": "B3g", "relative_intensity": null, "raman_active": true, "kinetic_energy": "Ca 47%, O 42%"}, {"frequency_cm-1": 114, "symmetry": "B2g", "relative_intensity": null, "raman_active": true, "kinetic_energy": "O 46%, Ca 45%"}, {"frequency_cm-1": 117, "symmetry": "Ag", "relative_intensity": null, "raman_active": true, "kinetic_energy": "Ca 51%, O 35%"}, {"frequency_cm-1": 118, "symmetry": "B3u (∥ a)", "relative_intensity": 0, "raman_active": false, "kinetic_energy": "O 49%, Ca 41%"}, {"frequency_cm-1": 121, "symmetry": "B1u (∥ c)", "relative_intensity": 0, "raman_active": false, "kinetic_energy": "O 48%, Ca 38%"}, {"frequency_cm-1": 123, "symmetry": "B3u (∥ a)", "relative_intensity": 0, "raman_active": false, "kinetic_energy": "Ca 61%, O 32%"}, {"frequency_cm-1": 125, "symmetry": "Ag", "relative_intensity": null, "raman_active": true, "kinetic_energy": "Ca 50%, O 46%"}, {"frequency_cm-1": 125, "symmetry": "B3g", "relative_intensity": null, "raman_active": true, "kinetic_energy": "Ca 51%, O 37%"}, {"frequency_cm-1": 126, "symmetry": "B2u (∥ b)", "relative_intensity": 0, "raman_active": false, "kinetic_energy": "O 84%", "motion": "turns SO₄ groups"}, {"frequency_cm-1": 126, "symmetry": "Au", "relative_intensity": null, "raman_active": false, "kinetic_energy": "O 58%, Ca 35%"}, {"frequency_cm-1": 133, "symmetry": "B2g", "relative_intensity": null, "raman_active": true, "kinetic_energy": "Ca 53%, O 42%"}, {"frequency_cm-1": 135, "symmetry": "Au", "relative_intensity": null, "raman_active": false, "kinetic_energy": "Ca 60%, O 32%"}, {"frequency_cm-1": 136, "symmetry": "B1g", "relative_intensity": null, "raman_active": true, "kinetic_energy": "Ca 73%, O 20%"}, {"frequency_cm-1": 136, "symmetry": "B3u (∥ a)", "relative_intensity": 1, "raman_active": false, "kinetic_energy": "Ca 44%, O 40%"}, {"frequency_cm-1": 136, "symmetry": "Ag", "relative_intensity": null, "raman_active": true, "kinetic_energy": "Ca 53%, O 40%"}, {"frequency_cm-1": 142, "symmetry": "B1g", "relative_intensity": null, "raman_active": true, "kinetic_energy": "O 51%, Ca 26%"}, {"frequency_cm-1": 142, "symmetry": "B3u (∥ a)", "relative_intensity": 1, "raman_active": false, "kinetic_energy": "Ca 56%, O 37%"}, {"frequency_cm-1": 144, "symmetry": "B1u (∥ c)", "relative_intensity": 0, "raman_active": false, "kinetic_energy": "O 53%, Ca 39%"}, {"frequency_cm-1": 147, "symmetry": "B2u (∥ b)", "relative_intensity": 0, "raman_active": false, "kinetic_energy": "Ca 60%, O 31%"}, {"frequency_cm-1": 149, "symmetry": "B1g", "relative_intensity": null, "raman_active": true, "kinetic_energy": "O 78%, Ca 18%", "motion": "turns SO₄ groups"}, {"frequency_cm-1": 150, "symmetry": "B2g", "relative_intensity": null, "raman_active": true, "kinetic_energy": "Ca 61%, O 30%"}, {"frequency_cm-1": 153, "symmetry": "Au", "relative_intensity": null, "raman_active": false, "kinetic_energy": "O 47%, Ca 31%"}, {"frequency_cm-1": 153, "symmetry": "B3g", "relative_intensity": null, "raman_active": true, "kinetic_energy": "O 59%, Ca 28%"}, {"frequency_cm-1": 157, "symmetry": "B2u (∥ b)", "relative_intensity": 0, "raman_active": false, "kinetic_energy": "O 57%, Ca 26%"}, {"frequency_cm-1": 159, "symmetry": "B1g", "relative_intensity": null, "raman_active": true, "kinetic_energy": "O 46%, Ca 40%"}, {"frequency_cm-1": 159, "symmetry": "Ag", "relative_intensity": null, "raman_active": true, "kinetic_energy": "Ca 71%, O 25%"}, {"frequency_cm-1": 161, "symmetry": "Au", "relative_intensity": null, "raman_active": false, "kinetic_energy": "O 55%, Ca 26%"}, {"frequency_cm-1": 162, "symmetry": "B1u (∥ c)", "relative_intensity": 3, "raman_active": false, "kinetic_energy": "O 58%, Ca 24%, Si 17%", "motion": "shifts SiO₄ groups"}, {"frequency_cm-1": 162, "symmetry": "B3u (∥ a)", "relative_intensity": 0, "raman_active": false, "kinetic_energy": "Ca 60%, O 32%"}, {"frequency_cm-1": 165, "symmetry": "B1g", "relative_intensity": null, "raman_active": true, "kinetic_energy": "O 51%, Ca 33%, Si 16%"}, {"frequency_cm-1": 167, "symmetry": "B2g", "relative_intensity": null, "raman_active": true, "kinetic_energy": "O 58%, Ca 27%"}, {"frequency_cm-1": 169, "symmetry": "B3g", "relative_intensity": null, "raman_active": true, "kinetic_energy": "O 70%, Ca 26%"}, {"frequency_cm-1": 170, "symmetry": "Ag", "relative_intensity": null, "raman_active": true, "kinetic_energy": "Ca 62%, O 27%"}, {"frequency_cm-1": 174, "symmetry": "B2u (∥ b)", "relative_intensity": 5, "raman_active": false, "kinetic_energy": "O 51%, Ca 45%"}, {"frequency_cm-1": 177, "symmetry": "Au", "relative_intensity": null, "raman_active": false, "kinetic_energy": "Ca 57%, O 35%"}, {"frequency_cm-1": 178, "symmetry": "B3g", "relative_intensity": null, "raman_active": true, "kinetic_energy": "Ca 52%, O 32%"}, {"frequency_cm-1": 179, "symmetry": "Au", "relative_intensity": null, "raman_active": false, "kinetic_energy": "O 61%, Ca 35%"}, {"frequency_cm-1": 180, "symmetry": "B1u (∥ c)", "relative_intensity": 0, "raman_active": false, "kinetic_energy": "Ca 48%, O 38%"}, {"frequency_cm-1": 180, "symmetry": "B2g", "relative_intensity": null, "raman_active": true, "kinetic_energy": "Ca 55%, O 28%, Si 16%"}, {"frequency_cm-1": 181, "symmetry": "B3g", "relative_intensity": null, "raman_active": true, "kinetic_energy": "O 56%, Ca 35%"}, {"frequency_cm-1": 186, "symmetry": "B1u (∥ c)", "relative_intensity": 1, "raman_active": false, "kinetic_energy": "Ca 64%, O 33%"}, {"frequency_cm-1": 187, "symmetry": "Ag", "relative_intensity": null, "raman_active": true, "kinetic_energy": "O 54%, Ca 25%"}, {"frequency_cm-1": 188, "symmetry": "B3u (∥ a)", "relative_intensity": 0, "raman_active": false, "kinetic_energy": "Ca 54%, O 36%"}, {"frequency_cm-1": 190, "symmetry": "B1g", "relative_intensity": null, "raman_active": true, "kinetic_energy": "O 66%, Ca 32%", "motion": "turns SO₄ groups"}, {"frequency_cm-1": 192, "symmetry": "B2g", "relative_intensity": null, "raman_active": true, "kinetic_energy": "O 53%, Ca 40%"}, {"frequency_cm-1": 192, "symmetry": "B1u (∥ c)", "relative_intensity": 0, "raman_active": false, "kinetic_energy": "Ca 72%, O 20%"}, {"frequency_cm-1": 192, "symmetry": "B2u (∥ b)", "relative_intensity": 0, "raman_active": false, "kinetic_energy": "O 64%, Ca 33%"}, {"frequency_cm-1": 194, "symmetry": "Au", "relative_intensity": null, "raman_active": false, "kinetic_energy": "O 66%, Ca 31%"}, {"frequency_cm-1": 195, "symmetry": "B3u (∥ a)", "relative_intensity": 0, "raman_active": false, "kinetic_energy": "Ca 53%, O 34%"}, {"frequency_cm-1": 197, "symmetry": "B3g", "relative_intensity": null, "raman_active": true, "kinetic_energy": "O 48%, Ca 37%"}, {"frequency_cm-1": 200, "symmetry": "Ag", "relative_intensity": null, "raman_active": true, "kinetic_energy": "O 50%, Ca 35%"}, {"frequency_cm-1": 202, "symmetry": "B3g", "relative_intensity": null, "raman_active": true, "kinetic_energy": "O 49%, Ca 40%"}, {"frequency_cm-1": 202, "symmetry": "B1g", "relative_intensity": null, "raman_active": true, "kinetic_energy": "O 58%, Ca 40%"}, {"frequency_cm-1": 203, "symmetry": "B2u (∥ b)", "relative_intensity": 29, "raman_active": false, "kinetic_energy": "O 54%, Ca 42%"}, {"frequency_cm-1": 205, "symmetry": "B1u (∥ c)", "relative_intensity": 0, "raman_active": false, "kinetic_energy": "Ca 56%, O 32%"}, {"frequency_cm-1": 211, "symmetry": "B2u (∥ b)", "relative_intensity": 0, "raman_active": false, "kinetic_energy": "Ca 47%, O 41%"}, {"frequency_cm-1": 211, "symmetry": "Au", "relative_intensity": null, "raman_active": false, "kinetic_energy": "Ca 63%, O 32%"}, {"frequency_cm-1": 211, "symmetry": "B1g", "relative_intensity": null, "raman_active": true, "kinetic_energy": "O 49%, Ca 40%"}, {"frequency_cm-1": 212, "symmetry": "B2g", "relative_intensity": null, "raman_active": true, "kinetic_energy": "Ca 50%, O 34%"}, {"frequency_cm-1": 215, "symmetry": "B2g", "relative_intensity": null, "raman_active": true, "kinetic_energy": "O 61%, Ca 28%"}, {"frequency_cm-1": 220, "symmetry": "B2u (∥ b)", "relative_intensity": 6, "raman_active": false, "kinetic_energy": "O 50%, Ca 38%"}, {"frequency_cm-1": 228, "symmetry": "B3u (∥ a)", "relative_intensity": 8, "raman_active": false, "kinetic_energy": "O 76%, Ca 20%", "motion": "turns SiO₄ groups"}, {"frequency_cm-1": 229, "symmetry": "B3g", "relative_intensity": null, "raman_active": true, "kinetic_energy": "Ca 74%, O 22%"}, {"frequency_cm-1": 231, "symmetry": "B3u (∥ a)", "relative_intensity": 2, "raman_active": false, "kinetic_energy": "Ca 77%, O 19%"}, {"frequency_cm-1": 235, "symmetry": "Ag", "relative_intensity": null, "raman_active": true, "kinetic_energy": "O 47%, Ca 40%"}, {"frequency_cm-1": 236, "symmetry": "Au", "relative_intensity": null, "raman_active": false, "kinetic_energy": "Ca 63%, O 33%"}, {"frequency_cm-1": 237, "symmetry": "B1u (∥ c)", "relative_intensity": 0, "raman_active": false, "kinetic_energy": "O 75%, Ca 17%", "motion": "turns SiO₄ groups"}, {"frequency_cm-1": 240, "symmetry": "B3u (∥ a)", "relative_intensity": 2, "raman_active": false, "kinetic_energy": "Ca 55%, O 30%"}, {"frequency_cm-1": 244, "symmetry": "B2g", "relative_intensity": null, "raman_active": true, "kinetic_energy": "Ca 63%, O 34%"}, {"frequency_cm-1": 247, "symmetry": "Ag", "relative_intensity": null, "raman_active": true, "kinetic_energy": "Ca 79%"}, {"frequency_cm-1": 247, "symmetry": "B2u (∥ b)", "relative_intensity": 0, "raman_active": false, "kinetic_energy": "O 48%, Ca 47%"}, {"frequency_cm-1": 248, "symmetry": "B3g", "relative_intensity": null, "raman_active": true, "kinetic_energy": "O 61%, Ca 35%"}, {"frequency_cm-1": 249, "symmetry": "B1u (∥ c)", "relative_intensity": 40, "raman_active": false, "kinetic_energy": "Ca 54%, O 39%"}, {"frequency_cm-1": 256, "symmetry": "B1u (∥ c)", "relative_intensity": 3, "raman_active": false, "kinetic_energy": "Ca 65%, O 30%"}, {"frequency_cm-1": 261, "symmetry": "B2u (∥ b)", "relative_intensity": 8, "raman_active": false, "kinetic_energy": "O 61%, Ca 36%"}, {"frequency_cm-1": 263, "symmetry": "B2g", "relative_intensity": null, "raman_active": true, "kinetic_energy": "Ca 77%, O 15%"}, {"frequency_cm-1": 264, "symmetry": "B1g", "relative_intensity": null, "raman_active": true, "kinetic_energy": "Ca 52%, O 44%"}, {"frequency_cm-1": 268, "symmetry": "Au", "relative_intensity": null, "raman_active": false, "kinetic_energy": "Ca 52%, O 46%"}, {"frequency_cm-1": 270, "symmetry": "B3u (∥ a)", "relative_intensity": 0, "raman_active": false, "kinetic_energy": "O 64%, Ca 35%"}, {"frequency_cm-1": 271, "symmetry": "B3g", "relative_intensity": null, "raman_active": true, "kinetic_energy": "Ca 56%, O 36%"}, {"frequency_cm-1": 271, "symmetry": "B2u (∥ b)", "relative_intensity": 16, "raman_active": false, "kinetic_energy": "Ca 50%, O 42%"}, {"frequency_cm-1": 277, "symmetry": "Au", "relative_intensity": null, "raman_active": false, "kinetic_energy": "O 57%, Ca 31%"}, {"frequency_cm-1": 278, "symmetry": "B2g", "relative_intensity": null, "raman_active": true, "kinetic_energy": "O 61%, Ca 27%"}, {"frequency_cm-1": 281, "symmetry": "Ag", "relative_intensity": null, "raman_active": true, "kinetic_energy": "O 56%, Ca 33%"}, {"frequency_cm-1": 282, "symmetry": "B3g", "relative_intensity": null, "raman_active": true, "kinetic_energy": "Ca 51%, O 39%"}, {"frequency_cm-1": 283, "symmetry": "B1g", "relative_intensity": null, "raman_active": true, "kinetic_energy": "O 59%, Ca 30%"}, {"frequency_cm-1": 286, "symmetry": "B1g", "relative_intensity": null, "raman_active": true, "kinetic_energy": "O 61%, Ca 38%"}, {"frequency_cm-1": 287, "symmetry": "B3g", "relative_intensity": null, "raman_active": true, "kinetic_energy": "O 51%, Ca 38%"}, {"frequency_cm-1": 289, "symmetry": "B2u (∥ b)", "relative_intensity": 13, "raman_active": false, "kinetic_energy": "Ca 51%, O 47%"}, {"frequency_cm-1": 289, "symmetry": "B2g", "relative_intensity": null, "raman_active": true, "kinetic_energy": "O 46%, Ca 42%"}, {"frequency_cm-1": 290, "symmetry": "Au", "relative_intensity": null, "raman_active": false, "kinetic_energy": "O 57%, Ca 39%"}, {"frequency_cm-1": 290, "symmetry": "B3u (∥ a)", "relative_intensity": 24, "raman_active": false, "kinetic_energy": "O 57%, Ca 39%"}, {"frequency_cm-1": 291, "symmetry": "Ag", "relative_intensity": null, "raman_active": true, "kinetic_energy": "O 61%, Ca 36%"}, {"frequency_cm-1": 295, "symmetry": "B1u (∥ c)", "relative_intensity": 22, "raman_active": false, "kinetic_energy": "O 55%, Ca 33%"}, {"frequency_cm-1": 296, "symmetry": "B3g", "relative_intensity": null, "raman_active": true, "kinetic_energy": "Ca 51%, O 45%"}, {"frequency_cm-1": 300, "symmetry": "B2g", "relative_intensity": null, "raman_active": true, "kinetic_energy": "Ca 63%, O 34%"}, {"frequency_cm-1": 302, "symmetry": "Au", "relative_intensity": null, "raman_active": false, "kinetic_energy": "Ca 64%, O 32%"}, {"frequency_cm-1": 309, "symmetry": "B1u (∥ c)", "relative_intensity": 5, "raman_active": false, "kinetic_energy": "Ca 76%, O 19%"}, {"frequency_cm-1": 309, "symmetry": "Ag", "relative_intensity": null, "raman_active": true, "kinetic_energy": "O 61%, Ca 36%"}, {"frequency_cm-1": 309, "symmetry": "B1g", "relative_intensity": null, "raman_active": true, "kinetic_energy": "Ca 62%, O 36%"}, {"frequency_cm-1": 312, "symmetry": "B3u (∥ a)", "relative_intensity": 0, "raman_active": false, "kinetic_energy": "Ca 46%, O 43%"}, {"frequency_cm-1": 319, "symmetry": "B2u (∥ b)", "relative_intensity": 13, "raman_active": false, "kinetic_energy": "Ca 51%, O 39%"}, {"frequency_cm-1": 319, "symmetry": "Ag", "relative_intensity": null, "raman_active": true, "kinetic_energy": "Ca 61%, O 33%"}, {"frequency_cm-1": 319, "symmetry": "B2g", "relative_intensity": null, "raman_active": true, "kinetic_energy": "Ca 56%, O 35%"}, {"frequency_cm-1": 320, "symmetry": "B1u (∥ c)", "relative_intensity": 10, "raman_active": false, "kinetic_energy": "Ca 52%, O 43%"}, {"frequency_cm-1": 333, "symmetry": "B1g", "relative_intensity": null, "raman_active": true, "kinetic_energy": "O 47%, Ca 42%"}, {"frequency_cm-1": 336, "symmetry": "B3u (∥ a)", "relative_intensity": 26, "raman_active": false, "kinetic_energy": "O 46%, Ca 42%"}, {"frequency_cm-1": 338, "symmetry": "B2u (∥ b)", "relative_intensity": 2, "raman_active": false, "kinetic_energy": "O 55%, Ca 37%"}, {"frequency_cm-1": 339, "symmetry": "Ag", "relative_intensity": null, "raman_active": true, "kinetic_energy": "O 54%, Ca 40%"}, {"frequency_cm-1": 340, "symmetry": "B3u (∥ a)", "relative_intensity": 16, "raman_active": false, "kinetic_energy": "O 44%, Ca 35%, Si 21%"}, {"frequency_cm-1": 342, "symmetry": "B1g", "relative_intensity": null, "raman_active": true, "kinetic_energy": "O 52%, Ca 44%"}, {"frequency_cm-1": 349, "symmetry": "Au", "relative_intensity": null, "raman_active": false, "kinetic_energy": "O 58%, Ca 37%"}, {"frequency_cm-1": 350, "symmetry": "B1u (∥ c)", "relative_intensity": 6, "raman_active": false, "kinetic_energy": "O 59%, Ca 36%"}, {"frequency_cm-1": 354, "symmetry": "B3g", "relative_intensity": null, "raman_active": true, "kinetic_energy": "O 58%, Ca 35%"}, {"frequency_cm-1": 355, "symmetry": "B2g", "relative_intensity": null, "raman_active": true, "kinetic_energy": "O 58%, Ca 37%"}, {"frequency_cm-1": 375, "symmetry": "Ag", "relative_intensity": null, "raman_active": true, "kinetic_energy": "O 90%", "motion": "bends SiO₄ groups"}, {"frequency_cm-1": 379, "symmetry": "B1g", "relative_intensity": null, "raman_active": true, "kinetic_energy": "O 74%, Ca 22%", "motion": "bends SiO₄ groups"}, {"frequency_cm-1": 381, "symmetry": "B3g", "relative_intensity": null, "raman_active": true, "kinetic_energy": "O 95%", "motion": "bends SiO₄ groups"}, {"frequency_cm-1": 383, "symmetry": "B2u (∥ b)", "relative_intensity": 0, "raman_active": false, "kinetic_energy": "O 91%", "motion": "bends SiO₄ groups"}, {"frequency_cm-1": 387, "symmetry": "B3u (∥ a)", "relative_intensity": 2, "raman_active": false, "kinetic_energy": "O 88%", "motion": "bends SiO₄ groups"}, {"frequency_cm-1": 392, "symmetry": "B2g", "relative_intensity": null, "raman_active": true, "kinetic_energy": "O 95%", "motion": "bends SiO₄ groups"}, {"frequency_cm-1": 396, "symmetry": "Au", "relative_intensity": null, "raman_active": false, "kinetic_energy": "O 94%", "motion": "bends SiO₄ groups"}, {"frequency_cm-1": 411, "symmetry": "B1u (∥ c)", "relative_intensity": 0, "raman_active": false, "kinetic_energy": "O 95%", "motion": "bends SiO₄ groups"}, {"frequency_cm-1": 423, "symmetry": "Ag", "relative_intensity": null, "raman_active": true, "kinetic_energy": "O 99%", "motion": "bends SO₄ groups"}, {"frequency_cm-1": 423, "symmetry": "B3u (∥ a)", "relative_intensity": 0, "raman_active": false, "kinetic_energy": "O 98%", "motion": "bends SO₄ groups"}, {"frequency_cm-1": 429, "symmetry": "B1g", "relative_intensity": null, "raman_active": true, "kinetic_energy": "O 93%", "motion": "bends SiO₄ groups"}, {"frequency_cm-1": 436, "symmetry": "B2g", "relative_intensity": null, "raman_active": true, "kinetic_energy": "O 99%", "motion": "bends SO₄ groups"}, {"frequency_cm-1": 436, "symmetry": "B1u (∥ c)", "relative_intensity": 1, "raman_active": false, "kinetic_energy": "O 99%", "motion": "bends SO₄ groups"}, {"frequency_cm-1": 437, "symmetry": "Ag", "relative_intensity": null, "raman_active": true, "kinetic_energy": "O 92%", "motion": "bends SiO₄ groups"}, {"frequency_cm-1": 439, "symmetry": "B2u (∥ b)", "relative_intensity": 0, "raman_active": false, "kinetic_energy": "O 94%", "motion": "bends SiO₄ groups"}, {"frequency_cm-1": 457, "symmetry": "B3u (∥ a)", "relative_intensity": 0, "raman_active": false, "kinetic_energy": "O 91%", "motion": "bends SiO₄ groups"}, {"frequency_cm-1": 457, "symmetry": "B3g", "relative_intensity": null, "raman_active": true, "kinetic_energy": "O 96%", "motion": "bends SiO₄ groups"}, {"frequency_cm-1": 467, "symmetry": "Au", "relative_intensity": null, "raman_active": false, "kinetic_energy": "O 97%"}, {"frequency_cm-1": 471, "symmetry": "B2g", "relative_intensity": null, "raman_active": true, "kinetic_energy": "O 91%", "motion": "bends SiO₄ groups"}, {"frequency_cm-1": 476, "symmetry": "B1g", "relative_intensity": null, "raman_active": true, "kinetic_energy": "O 99%", "motion": "bends SO₄ groups"}, {"frequency_cm-1": 477, "symmetry": "B2u (∥ b)", "relative_intensity": 0, "raman_active": false, "kinetic_energy": "O 99%", "motion": "bends SO₄ groups"}, {"frequency_cm-1": 479, "symmetry": "B1g", "relative_intensity": null, "raman_active": true, "kinetic_energy": "O 76%, Si 22%", "motion": "bends SiO₄ groups"}, {"frequency_cm-1": 480, "symmetry": "B3g", "relative_intensity": null, "raman_active": true, "kinetic_energy": "O 98%", "motion": "bends SO₄ groups"}, {"frequency_cm-1": 480, "symmetry": "B1u (∥ c)", "relative_intensity": 0, "raman_active": false, "kinetic_energy": "O 92%", "motion": "bends SiO₄ groups"}, {"frequency_cm-1": 482, "symmetry": "Ag", "relative_intensity": null, "raman_active": true, "kinetic_energy": "O 75%, Si 23%", "motion": "bends SiO₄ groups"}, {"frequency_cm-1": 483, "symmetry": "Au", "relative_intensity": null, "raman_active": false, "kinetic_energy": "O 91%"}, {"frequency_cm-1": 484, "symmetry": "B2u (∥ b)", "relative_intensity": 1, "raman_active": false, "kinetic_energy": "O 72%, Si 23%", "motion": "bends SiO₄ groups"}, {"frequency_cm-1": 486, "symmetry": "B3u (∥ a)", "relative_intensity": 28, "raman_active": false, "kinetic_energy": "O 72%, Si 23%", "motion": "bends SiO₄ groups"}, {"frequency_cm-1": 498, "symmetry": "Au", "relative_intensity": null, "raman_active": false, "kinetic_energy": "O 83%, Si 15%", "motion": "bends SiO₄ groups"}, {"frequency_cm-1": 506, "symmetry": "B3g", "relative_intensity": null, "raman_active": true, "kinetic_energy": "O 78%, Si 21%", "motion": "bends SiO₄ groups"}, {"frequency_cm-1": 507, "symmetry": "B2u (∥ b)", "relative_intensity": 14, "raman_active": false, "kinetic_energy": "O 72%, Si 21%", "motion": "bends SiO₄ groups"}, {"frequency_cm-1": 511, "symmetry": "B1u (∥ c)", "relative_intensity": 3, "raman_active": false, "kinetic_energy": "O 77%, Si 18%", "motion": "bends SiO₄ groups"}, {"frequency_cm-1": 515, "symmetry": "B2g", "relative_intensity": null, "raman_active": true, "kinetic_energy": "O 79%, Si 17%", "motion": "bends SiO₄ groups"}, {"frequency_cm-1": 524, "symmetry": "B3u (∥ a)", "relative_intensity": 1, "raman_active": false, "kinetic_energy": "O 85%", "motion": "bends SiO₄ groups"}, {"frequency_cm-1": 525, "symmetry": "B1g", "relative_intensity": null, "raman_active": true, "kinetic_energy": "O 77%, Si 18%", "motion": "bends SiO₄ groups"}, {"frequency_cm-1": 525, "symmetry": "Ag", "relative_intensity": null, "raman_active": true, "kinetic_energy": "O 80%, Si 16%", "motion": "bends SiO₄ groups"}, {"frequency_cm-1": 526, "symmetry": "B3g", "relative_intensity": null, "raman_active": true, "kinetic_energy": "O 77%, Si 20%", "motion": "bends SiO₄ groups"}, {"frequency_cm-1": 529, "symmetry": "Au", "relative_intensity": null, "raman_active": false, "kinetic_energy": "O 78%, Si 17%", "motion": "bends SiO₄ groups"}, {"frequency_cm-1": 541, "symmetry": "B2g", "relative_intensity": null, "raman_active": true, "kinetic_energy": "O 80%, Si 18%", "motion": "bends SiO₄ groups"}, {"frequency_cm-1": 543, "symmetry": "B1u (∥ c)", "relative_intensity": 4, "raman_active": false, "kinetic_energy": "O 78%, Si 18%", "motion": "bends SiO₄ groups"}, {"frequency_cm-1": 544, "symmetry": "Au", "relative_intensity": null, "raman_active": false, "kinetic_energy": "O 75%, Si 24%", "motion": "bends SiO₄ groups"}, {"frequency_cm-1": 548, "symmetry": "B1u (∥ c)", "relative_intensity": 22, "raman_active": false, "kinetic_energy": "O 78%, Si 20%", "motion": "bends SiO₄ groups"}, {"frequency_cm-1": 568, "symmetry": "B3g", "relative_intensity": null, "raman_active": true, "kinetic_energy": "O 82%, Si 17%", "motion": "bends SiO₄ groups"}, {"frequency_cm-1": 572, "symmetry": "B2g", "relative_intensity": null, "raman_active": true, "kinetic_energy": "O 80%, Si 16%", "motion": "bends SiO₄ groups"}, {"frequency_cm-1": 580, "symmetry": "Ag", "relative_intensity": null, "raman_active": true, "kinetic_energy": "O 77%, Si 19%", "motion": "bends SiO₄ groups"}, {"frequency_cm-1": 581, "symmetry": "B3u (∥ a)", "relative_intensity": 2, "raman_active": false, "kinetic_energy": "O 82%", "motion": "bends SiO₄ groups"}, {"frequency_cm-1": 583, "symmetry": "B1g", "relative_intensity": null, "raman_active": true, "kinetic_energy": "O 76%, Si 20%", "motion": "bends SiO₄ groups"}, {"frequency_cm-1": 584, "symmetry": "B2u (∥ b)", "relative_intensity": 0, "raman_active": false, "kinetic_energy": "O 82%", "motion": "bends SiO₄ groups"}, {"frequency_cm-1": 589, "symmetry": "B2g", "relative_intensity": null, "raman_active": true, "kinetic_energy": "O 80%, S 19%", "motion": "bends SO₄ groups"}, {"frequency_cm-1": 589, "symmetry": "B1u (∥ c)", "relative_intensity": 0, "raman_active": false, "kinetic_energy": "O 79%, S 20%", "motion": "bends SO₄ groups"}, {"frequency_cm-1": 592, "symmetry": "B3u (∥ a)", "relative_intensity": 2, "raman_active": false, "kinetic_energy": "O 78%, S 21%", "motion": "bends SO₄ groups"}, {"frequency_cm-1": 592, "symmetry": "Ag", "relative_intensity": null, "raman_active": true, "kinetic_energy": "O 78%, S 21%", "motion": "bends SO₄ groups"}, {"frequency_cm-1": 618, "symmetry": "Ag", "relative_intensity": null, "raman_active": true, "kinetic_energy": "O 79%, S 20%", "motion": "bends SO₄ groups"}, {"frequency_cm-1": 619, "symmetry": "B1u (∥ c)", "relative_intensity": 4, "raman_active": false, "kinetic_energy": "O 77%, S 22%", "motion": "bends SO₄ groups"}, {"frequency_cm-1": 619, "symmetry": "B2g", "relative_intensity": null, "raman_active": true, "kinetic_energy": "O 77%, S 22%", "motion": "bends SO₄ groups"}, {"frequency_cm-1": 619, "symmetry": "B3u (∥ a)", "relative_intensity": 3, "raman_active": false, "kinetic_energy": "O 80%, S 19%", "motion": "bends SO₄ groups"}, {"frequency_cm-1": 649, "symmetry": "B2u (∥ b)", "relative_intensity": 6, "raman_active": false, "kinetic_energy": "O 76%, S 23%", "motion": "bends SO₄ groups"}, {"frequency_cm-1": 651, "symmetry": "Au", "relative_intensity": null, "raman_active": false, "kinetic_energy": "O 75%, S 23%", "motion": "bends SO₄ groups"}, {"frequency_cm-1": 652, "symmetry": "B3g", "relative_intensity": null, "raman_active": true, "kinetic_energy": "O 75%, S 23%", "motion": "bends SO₄ groups"}, {"frequency_cm-1": 654, "symmetry": "B1g", "relative_intensity": null, "raman_active": true, "kinetic_energy": "O 78%, S 21%", "motion": "bends SO₄ groups"}, {"frequency_cm-1": 829, "symmetry": "B3g", "relative_intensity": null, "raman_active": true, "kinetic_energy": "O 93%", "motion": "stretches Si–O"}, {"frequency_cm-1": 830, "symmetry": "Au", "relative_intensity": null, "raman_active": false, "kinetic_energy": "O 94%", "motion": "stretches Si–O"}, {"frequency_cm-1": 831, "symmetry": "B1g", "relative_intensity": null, "raman_active": true, "kinetic_energy": "O 88%", "motion": "stretches Si–O"}, {"frequency_cm-1": 831, "symmetry": "B2g", "relative_intensity": null, "raman_active": true, "kinetic_energy": "O 93%", "motion": "stretches Si–O"}, {"frequency_cm-1": 831, "symmetry": "Ag", "relative_intensity": null, "raman_active": true, "kinetic_energy": "O 91%", "motion": "stretches Si–O"}, {"frequency_cm-1": 832, "symmetry": "B1u (∥ c)", "relative_intensity": 0, "raman_active": false, "kinetic_energy": "O 93%", "motion": "stretches Si–O"}, {"frequency_cm-1": 833, "symmetry": "B2u (∥ b)", "relative_intensity": 6, "raman_active": false, "kinetic_energy": "O 92%", "motion": "stretches Si–O"}, {"frequency_cm-1": 836, "symmetry": "B3u (∥ a)", "relative_intensity": 10, "raman_active": false, "kinetic_energy": "O 95%", "motion": "stretches Si–O"}, {"frequency_cm-1": 867, "symmetry": "B2u (∥ b)", "relative_intensity": 2, "raman_active": false, "kinetic_energy": "O 65%, Si 35%", "motion": "stretches Si–O antisymmetrically"}, {"frequency_cm-1": 873, "symmetry": "B3u (∥ a)", "relative_intensity": 81, "raman_active": false, "kinetic_energy": "O 63%, Si 37%", "motion": "stretches Si–O antisymmetrically"}, {"frequency_cm-1": 874, "symmetry": "Au", "relative_intensity": null, "raman_active": false, "kinetic_energy": "O 62%, Si 38%", "motion": "stretches Si–O antisymmetrically"}, {"frequency_cm-1": 878, "symmetry": "B1g", "relative_intensity": null, "raman_active": true, "kinetic_energy": "O 66%, Si 34%", "motion": "stretches Si–O antisymmetrically"}, {"frequency_cm-1": 880, "symmetry": "B3g", "relative_intensity": null, "raman_active": true, "kinetic_energy": "O 55%, Si 44%", "motion": "stretches Si–O antisymmetrically"}, {"frequency_cm-1": 882, "symmetry": "B1u (∥ c)", "relative_intensity": 6, "raman_active": false, "kinetic_energy": "O 61%, Si 38%", "motion": "stretches Si–O antisymmetrically"}, {"frequency_cm-1": 883, "symmetry": "Ag", "relative_intensity": null, "raman_active": true, "kinetic_energy": "O 64%, Si 35%", "motion": "stretches Si–O antisymmetrically"}, {"frequency_cm-1": 884, "symmetry": "B2g", "relative_intensity": null, "raman_active": true, "kinetic_energy": "O 56%, Si 44%", "motion": "stretches Si–O antisymmetrically"}, {"frequency_cm-1": 894, "symmetry": "B3g", "relative_intensity": null, "raman_active": true, "kinetic_energy": "O 62%, Si 37%", "motion": "stretches Si–O antisymmetrically"}, {"frequency_cm-1": 897, "symmetry": "Au", "relative_intensity": null, "raman_active": false, "kinetic_energy": "O 55%, Si 45%", "motion": "stretches Si–O antisymmetrically"}, {"frequency_cm-1": 901, "symmetry": "B1u (∥ c)", "relative_intensity": 8, "raman_active": false, "kinetic_energy": "O 55%, Si 45%", "motion": "stretches Si–O antisymmetrically"}, {"frequency_cm-1": 902, "symmetry": "B1g", "relative_intensity": null, "raman_active": true, "kinetic_energy": "O 56%, Si 44%", "motion": "stretches Si–O antisymmetrically"}, {"frequency_cm-1": 905, "symmetry": "Ag", "relative_intensity": null, "raman_active": true, "kinetic_energy": "O 56%, Si 43%", "motion": "stretches Si–O antisymmetrically"}, {"frequency_cm-1": 906, "symmetry": "B2g", "relative_intensity": null, "raman_active": true, "kinetic_energy": "O 63%, Si 36%", "motion": "stretches Si–O antisymmetrically"}, {"frequency_cm-1": 912, "symmetry": "B2u (∥ b)", "relative_intensity": 100, "raman_active": false, "kinetic_energy": "O 55%, Si 45%", "motion": "stretches Si–O antisymmetrically"}, {"frequency_cm-1": 926, "symmetry": "Au", "relative_intensity": null, "raman_active": false, "kinetic_energy": "O 54%, Si 46%", "motion": "stretches Si–O antisymmetrically"}, {"frequency_cm-1": 939, "symmetry": "B2u (∥ b)", "relative_intensity": 1, "raman_active": false, "kinetic_energy": "O 53%, Si 46%", "motion": "stretches Si–O antisymmetrically"}, {"frequency_cm-1": 939, "symmetry": "B1u (∥ c)", "relative_intensity": 88, "raman_active": false, "kinetic_energy": "O 56%, Si 43%", "motion": "stretches Si–O antisymmetrically"}, {"frequency_cm-1": 943, "symmetry": "B1g", "relative_intensity": null, "raman_active": true, "kinetic_energy": "O 55%, Si 45%", "motion": "stretches Si–O antisymmetrically"}, {"frequency_cm-1": 950, "symmetry": "B3u (∥ a)", "relative_intensity": 1, "raman_active": false, "kinetic_energy": "O 53%, Si 46%", "motion": "stretches Si–O antisymmetrically"}, {"frequency_cm-1": 963, "symmetry": "Ag", "relative_intensity": null, "raman_active": true, "kinetic_energy": "O 56%, Si 42%", "motion": "stretches Si–O antisymmetrically"}, {"frequency_cm-1": 966, "symmetry": "B3g", "relative_intensity": null, "raman_active": true, "kinetic_energy": "O 55%, Si 45%", "motion": "stretches Si–O antisymmetrically"}, {"frequency_cm-1": 978, "symmetry": "B3u (∥ a)", "relative_intensity": 0, "raman_active": false, "kinetic_energy": "O 56%, Si 42%", "motion": "stretches Si–O antisymmetrically"}, {"frequency_cm-1": 981, "symmetry": "B2g", "relative_intensity": null, "raman_active": true, "kinetic_energy": "O 55%, Si 44%", "motion": "stretches Si–O antisymmetrically"}, {"frequency_cm-1": 1000, "symmetry": "B1u (∥ c)", "relative_intensity": 0, "raman_active": false, "kinetic_energy": "O 99%", "motion": "stretches S–O symmetrically"}, {"frequency_cm-1": 1000, "symmetry": "B2g", "relative_intensity": null, "raman_active": true, "kinetic_energy": "O 99%", "motion": "stretches S–O symmetrically"}, {"frequency_cm-1": 1001, "symmetry": "Ag", "relative_intensity": null, "raman_active": true, "kinetic_energy": "O 99%", "motion": "stretches S–O symmetrically"}, {"frequency_cm-1": 1001, "symmetry": "B3u (∥ a)", "relative_intensity": 0, "raman_active": false, "kinetic_energy": "O 99%", "motion": "stretches S–O symmetrically"}, {"frequency_cm-1": 1112, "symmetry": "B1u (∥ c)", "relative_intensity": 46, "raman_active": false, "kinetic_energy": "O 57%, S 43%", "motion": "stretches S–O antisymmetrically"}, {"frequency_cm-1": 1113, "symmetry": "B2g", "relative_intensity": null, "raman_active": true, "kinetic_energy": "O 57%, S 43%", "motion": "stretches S–O antisymmetrically"}, {"frequency_cm-1": 1116, "symmetry": "Ag", "relative_intensity": null, "raman_active": true, "kinetic_energy": "O 57%, S 42%", "motion": "stretches S–O antisymmetrically"}, {"frequency_cm-1": 1118, "symmetry": "B3u (∥ a)", "relative_intensity": 35, "raman_active": false, "kinetic_energy": "O 57%, S 42%", "motion": "stretches S–O antisymmetrically"}, {"frequency_cm-1": 1134, "symmetry": "Au", "relative_intensity": null, "raman_active": false, "kinetic_energy": "O 57%, S 43%", "motion": "stretches S–O antisymmetrically"}, {"frequency_cm-1": 1137, "symmetry": "B3g", "relative_intensity": null, "raman_active": true, "kinetic_energy": "O 56%, S 43%", "motion": "stretches S–O antisymmetrically"}, {"frequency_cm-1": 1145, "symmetry": "Ag", "relative_intensity": null, "raman_active": true, "kinetic_energy": "O 55%, S 44%", "motion": "stretches S–O antisymmetrically"}, {"frequency_cm-1": 1148, "symmetry": "B3u (∥ a)", "relative_intensity": 13, "raman_active": false, "kinetic_energy": "O 55%, S 43%", "motion": "stretches S–O antisymmetrically"}, {"frequency_cm-1": 1152, "symmetry": "B2g", "relative_intensity": null, "raman_active": true, "kinetic_energy": "O 55%, S 45%", "motion": "stretches S–O antisymmetrically"}, {"frequency_cm-1": 1152, "symmetry": "B1u (∥ c)", "relative_intensity": 0, "raman_active": false, "kinetic_energy": "O 55%, S 45%", "motion": "stretches S–O antisymmetrically"}, {"frequency_cm-1": 1157, "symmetry": "B2u (∥ b)", "relative_intensity": 51, "raman_active": false, "kinetic_energy": "O 56%, S 42%", "motion": "stretches S–O antisymmetrically"}, {"frequency_cm-1": 1185, "symmetry": "B1g", "relative_intensity": null, "raman_active": true, "kinetic_energy": "O 56%, S 43%", "motion": "stretches S–O antisymmetrically"}]}, "structure": {"cell": {"a": 6.834, "b": 15.364, "c": 10.167}, "sites": [["Ca", "4c", 0.0482, 0.25, 0.1896], ["Ca", "8d", 0.1366, 0.5867, 0.5678], ["Ca", "8d", 0.144, 0.5963, 0.1589], ["Si", "8d", 0.1534, 0.5747, 0.8668], ["S", "4c", 0.0183, 0.25, 0.587], ["O", "4c", 0.2334, 0.25, 0.6015], ["O", "4c", 0.4556, 0.25, 0.0528], ["O", "8d", 0.0322, 0.1098, 0.0451], ["O", "8d", 0.0625, 0.6704, 0.3516], ["O", "8d", 0.1112, 0.0085, 0.7695], ["O", "8d", 0.1812, 0.0503, 0.4764], ["O", "8d", 0.2144, 0.6543, 0.7691]], "relaxed_in": "r²SCAN", "starting_structure": "a measured one from the Crystallography Open Database"}, "ground_state": {"method": "r²SCAN", "program": "dft", "energy_above_hull_meV_per_atom": 2, "magnetic_order": "none"}, "notes_on_the_results": {"notes": ["The second strongest line, at 939 cm⁻¹, is 88% as strong as the strongest, so a small error could make them change places.", "The Born charges, as means over directions and each element's atoms, are 2.39 for Ca, 2.82 for Si, 3.56 for S and −1.76 for O. A line's dipole needn't follow from the mean Born charges, since their principal values run from 1.91 to 2.89 for Ca and from −2.60 to −0.92 for O."]}, "run_times": {"this_property": ["r²SCAN DFPT Γ-point phonons, permittivity and Born charges with their ground state (80 atoms, 12 k-points, further k-points of its own for the field's response): 15 min on 16 vCPUs (Intel Xeon)."]}}